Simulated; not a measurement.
{"reaction": "TaCl4(NMe2) → TaCl3(NMe2) + Cl", "what": "Loss of Cl from tetrachloro(dimethylamido)tantalum as a radical, in the gas", "ligands": {"NMe2": "dimethylamido"}, "about": "Each species is calculated as one uncharged molecule in vacuum, in its lowest form found, whatever its form in a real solid, liquid or vapour. Molecules are chosen to fill series, and some have never been made.", "series": ["Loss of Cl from TaCl4Z as a radical, in the gas", "Loss of Cl from TaClₙ(NMe2)₅₋ₙ as a radical, in the gas"], "method": {"program": "The DFT code, in Gaussian basis sets, with all electrons and scalar relativity (X2C).", "structures": "Shapes, conformers and spins were searched with the learned potential OrbMol-v2. The lowest few of each spin were then relaxed in PBE0-D3(BJ), which also gave the harmonic vibrations. That used x2c-TZVPPall on C and H, and the energies' basis on other atoms.", "energies": "Single points on those structures, each with a search for lower electronic states, in x2c-TZVPPall (quadruple zeta from K on) with added diffuse functions, and with no counterpoise correction. Open shells are unrestricted, and so is a singlet where that lowers it. Each species has the spin that is lowest in ωB97M-V, which is the main method. ωB97M(2) is a double hybrid. Its second-order term can fail badly for a partly filled d shell, above all in the first row.", "CCSD(T)": "On restricted Hartree–Fock orbitals, in x2c-TZVPPall, plus MP2's change on going to x2c-QZVPPall with added diffuse functions. Hf to Hg instead have cc-pwCVTZ-PP and cc-pwCVQZ-PP, with core potentials. The valence is correlated, with any shells just under it, and the rest is frozen. It isn't extrapolated to a complete basis.", "thermal_terms": "An ideal gas at 1 bar, of rigid rotors with PBE0-D3(BJ)'s unscaled harmonic vibrations. The entropy of modes under about 100 cm⁻¹ is damped by Grimme's formula. Only one conformer counts, so entropies and free energies of floppy molecules are rough. All the methods share these terms, and the spin–orbit shift.", "charges_and_bond_orders": "Intrinsic charges and spin populations come from the DFT code's own form of intrinsic atomic orbitals, and bond orders are Wiberg–Mayer indices in similar orbitals.", "spin_orbit_coupling": "Its shift is that of self-consistent two-component PBE0, in a triple-zeta basis with spin–orbit core potentials on heavy atoms. A light degenerate radical has its first-order lowering instead, and a free F, Cl or Br atom has its hydride's shift plus that lowering (an atom's from the DFT code's built-in PBE atom)."}, "check_against_measurements": "On 30 measured transition metals' bond enthalpies (nearly all to F, Cl or methyl, and none of them to Zr or Hf), ωB97M-V is off by a mean of 18 kJ/mol (4.8%), and passes the marks that were set beforehand. Its changes between like molecules are 23% off, and 47 of the 49 clear ones have the right sign. The other methods' mean errors are PBE0-D3(BJ) 3.7%, r²SCAN-D4 6.2%, ωB97M(2) 5.3%, CCSD(T) 3.8% on 25. CCSD(T)'s leaves out 1 case with a free Cu atom or opposed spins, withheld by a rule made after this check showed that such values can be far off.", "check_of_the_search": "Of 139 random reactions that were searched again, with 2.5 times the effort and other random starts, 0 of 263 species and 2 of 32 saddles came out over 4 kJ/mol lower. The largest fall in a barrier was 41 kJ/mol (13%). The reaction enthalpies moved by a mean of 0.1 kJ/mol (0.04%). That leaves out 1 whose repeat hadn't ended.", "products_less_reactants": {"enthalpy_at_298_K_kJ_per_mol": {"ωB97M-V": 359.4, "PBE0-D3(BJ)": 364.1, "r²SCAN-D4": 375.6, "ωB97M(2)": 368.4, "CCSD(T)": 362.4}, "agreement": "The 5 values agree on its sign. They span 16 kJ/mol, or 4% of ωB97M-V's.", "its_parts_kJ_per_mol": {"ωB97M-V electronic energy": 367.7, "spin–orbit shift": -5.2, "PBE0-D3(BJ) zero-point energy": -5.3, "heating to 298 K": 2.1}, "PBE0-D3(BJ)_entropy_at_298_K_J_per_mol_K": 139, "ωB97M-V_Gibbs_energy_at_1_bar_kJ_per_mol": {"298 K": 318, "500 K": 290, "700 K": 263}, "D3(BJ)_dispersion's_part_of_PBE0's_value_kJ_per_mol": 11.9}, "the_broken_bond_in_PBE0-D3(BJ)": {"ligand": "Cl", "distances_Å": {"Ta–Cl": 2.329}, "bond_order": 0.9, "relaxed_force_constant_N_per_m": 178, "ligand's_intrinsic_charge_e": -0.35, "ligand's_Bader_charge_e": -0.59, "electronic_energy_to_part_the_unrelaxed_fragments_kJ_per_mol": 461, "their_relaxation_afterwards_kJ_per_mol": {"the rest": -89, "the ligand": 0}}, "ceilings_on_the_rate": {"method": "A rough ceiling, as no path was searched: the equilibrium constant, times the rate at which the two products would rejoin if every collision of hard spheres 5 Å across did so, and at most kT/h. A barrier to rejoining, a change of spin or the need to line up makes the real rate lower, perhaps by powers of ten. It's the forward rate alone, in the high-pressure limit, so a small molecule at a reactor's pressure can be far slower, and a surface far faster. The rates aren't checked against measurements, and an error of 10 kJ/mol changes one 8-fold at 300 °C. The methods share their entropies, whose error can be tenfold too, and isn't in the spread.", "200 °C": {"log10_of_the_rate_per_s": {"ωB97M-V": -22.6, "PBE0-D3(BJ)": -23.1, "r²SCAN-D4": -24.4, "ωB97M(2)": -23.6, "CCSD(T)": -22.9}, "spread_across_methods_in_powers_of_ten": 1.8, "in_ωB97M-V": {"set_by": "the products' parting", "ΔH_kJ_per_mol": 359, "log10_of_the_prefactor_of_exp(−ΔH/RT)_per_s": 17.0}}, "300 °C": {"log10_of_the_rate_per_s": {"ωB97M-V": -15.7, "PBE0-D3(BJ)": -16.2, "r²SCAN-D4": -17.2, "ωB97M(2)": -16.6, "CCSD(T)": -16.0}, "spread_across_methods_in_powers_of_ten": 1.5, "in_ωB97M-V": {"set_by": "the products' parting", "ΔH_kJ_per_mol": 359, "log10_of_the_prefactor_of_exp(−ΔH/RT)_per_s": 17.0}}, "400 °C": {"log10_of_the_rate_per_s": {"ωB97M-V": -10.9, "PBE0-D3(BJ)": -11.3, "r²SCAN-D4": -12.2, "ωB97M(2)": -11.6, "CCSD(T)": -11.2}, "spread_across_methods_in_powers_of_ten": 1.3, "in_ωB97M-V": {"set_by": "the products' parting", "ΔH_kJ_per_mol": 359, "log10_of_the_prefactor_of_exp(−ΔH/RT)_per_s": 16.9}}}, "species": [{"species": "TaCl4(NMe2)", "name": "tetrachloro(dimethylamido)tantalum", "formula": "C2H6Cl4NTa", "spin": "singlet", "starts_relaxed": {"by the learned potential": 24, "by DFT, until clearly higher": 2}, "in_PBE0-D3(BJ)": {"bonds_to_the_centre": [{"ligand": "Cl", "count": 2, "distances_Å": {"Ta–Cl": 2.316}, "bond_order": 0.93, "relaxed_force_constant_N_per_m": 170, "ligand's_intrinsic_charge_e": -0.33}, {"ligand": "Cl", "count": 2, "distances_Å": {"Ta–Cl": 2.329}, "bond_order": 0.9, "relaxed_force_constant_N_per_m": 178, "ligand's_intrinsic_charge_e": -0.35}, {"ligand": "NMe2", "count": 1, "distances_Å": {"Ta–N": 1.899}, "bond_order": 1.25, "relaxed_force_constant_N_per_m": 458, "ligand's_intrinsic_charge_e": -0.02}], "angles_degrees": {"Cl–Ta–Cl": [87, 88, 149, 160], "Cl–Ta–N": [100, 106]}, "centre's_charge_e": {"intrinsic": 1.37, "Bader": 2.62}, "dipole_moment_D": 4.58, "highest_filled_level_eV": -8.09, "orbital_gap_eV": 5.13, "zero_point_energy_kJ_per_mol": 229.5, "entropy_at_298_K_J_per_mol_K": 471, "strongest_harmonic_infrared_bands_[cm⁻¹,km/mol]": [[365, 165], [379, 152], [994, 126], [1481, 30], [3030, 66]], "atoms_Å": "Ta 0.000 0.000 0.000; Cl -0.184 1.667 1.598; Cl -0.996 -1.731 -1.174; Cl 0.282 -1.491 1.767; Cl -1.049 1.449 -1.491; C 2.929 0.293 0.232; N 1.785 0.097 -0.642; C 2.125 -0.014 -2.049; H 2.615 0.372 1.271; H 3.455 1.210 -0.047; H 3.613 -0.556 0.139; H 2.620 0.903 -2.384; H 1.232 -0.166 -2.654; H 2.799 -0.862 -2.201"}}, {"species": "TaCl3(NMe2)", "name": "trichloro(dimethylamido)tantalum", "formula": "C2H6Cl3NTa", "spin": "doublet", "⟨S²⟩_in_ωB97M-V": 0.753, "starts_relaxed": {"by the learned potential": 16, "by DFT, until clearly higher": 2}, "in_PBE0-D3(BJ)": {"bonds_to_the_centre": [{"ligand": "Cl", "count": 2, "distances_Å": {"Ta–Cl": 2.299}, "bond_order": 0.94, "relaxed_force_constant_N_per_m": 247, "ligand's_intrinsic_charge_e": -0.36}, {"ligand": "Cl", "count": 1, "distances_Å": {"Ta–Cl": 2.285}, "bond_order": 1.03, "relaxed_force_constant_N_per_m": 263, "ligand's_intrinsic_charge_e": -0.32}, {"ligand": "NMe2", "count": 1, "distances_Å": {"Ta–N": 1.918}, "bond_order": 1.19, "relaxed_force_constant_N_per_m": 422, "ligand's_intrinsic_charge_e": -0.11}], "angles_degrees": {"Cl–Ta–Cl": [105, 125], "Cl–Ta–N": [101, 121]}, "centre's_charge_e": {"intrinsic": 1.16, "Bader": 2.22}, "centre's_intrinsic_spin_population": 0.95, "dipole_moment_D": 3.79, "highest_filled_level_eV": -5.21, "orbital_gap_eV": 3.2, "zero_point_energy_kJ_per_mol": 224.3, "entropy_at_298_K_J_per_mol_K": 446, "strongest_harmonic_infrared_bands_[cm⁻¹,km/mol]": [[388, 168], [976, 83], [1204, 33], [3010, 86], [3081, 44]], "atoms_Å": "Ta 0.000 0.000 0.000; Cl -0.319 0.862 2.108; Cl -1.810 -1.346 -0.366; Cl 0.211 1.248 -1.919; C 2.207 -2.118 0.085; N 1.759 -0.749 0.158; C 2.823 0.211 0.388; H 2.697 -2.417 1.018; H 2.926 -2.247 -0.733; H 1.361 -2.781 -0.090; H 3.328 0.014 1.340; H 3.557 0.182 -0.423; H 2.425 1.231 0.434"}}, {"species": "Cl", "name": "chlorine atom", "formula": "Cl", "smiles": "[Cl]", "spin": "doublet", "⟨S²⟩_in_ωB97M-V": 0.752}], "run_times": ["search over shapes, conformers and spins, with the learned potential OrbMol-v2, 2 runs (13 to 14 atoms): 47 to 63 s each on 4 vCPUs (AMD EPYC, Intel Xeon).", "PBE0-D3(BJ) relaxations and vibrations, in the DFT code, 2 runs (13 to 14 atoms): 484 to 1,024 s each on 8 vCPUs (AMD EPYC).", "single points in four functionals, with PBE0's charges and bond orders, in the DFT code, 2 runs (13 to 14 atoms): 139 to 279 s each on 8 vCPUs (AMD EPYC).", "PBE0-D3(BJ) relaxations and vibrations, in the DFT code (1 atoms): 5 s on 4 vCPUs (Intel Xeon).", "single points in four functionals, with PBE0's charges and bond orders, in the DFT code (1 atoms): 7 s on 4 vCPUs (Intel Xeon).", "PBE0 single points without and with spin–orbit coupling, in the DFT code, 2 runs (13 to 14 atoms): 24 to 110 s each on 8 vCPUs (AMD EPYC).", "CCSD(T) in a triple-zeta basis, and MP2 in a quadruple-zeta one, in the DFT code, 2 runs (13 to 14 atoms): 299 to 1,121 s each on 32 vCPUs (AMD EPYC).", "CCSD(T) in a triple-zeta basis, and MP2 in a quadruple-zeta one, in the DFT code, in which at least one calculation stopped for want of memory (13 atoms): 196 s on 16 vCPUs (AMD EPYC).", "PBE0 single points without and with spin–orbit coupling, in the DFT code (2 atoms): 3 s on 4 vCPUs (AMD EPYC).", "CCSD(T) in a triple-zeta basis, and MP2 in a quadruple-zeta one, in the DFT code (1 atoms): 4 s on 4 vCPUs (AMD EPYC).", "PBE0-D3(BJ) single points of the two unrelaxed fragments, in the DFT code (13 atoms): 42 s on 4 vCPUs (AMD EPYC)."]}